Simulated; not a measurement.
{"formula": "Co3Sb(PO4)4", "space_group": "Pm", "property": "relaxed structure and formation energy", "method": {"name": "r²SCAN+U (U = 2.3 eV on Co)", "program": "dft", "known_error": "On oxides and halides with a U in our tests, it missed measured formation enthalpies by 0.03 eV per atom and volumes by 1% on average. Its competing phases and elements may have used any of our builds. Put on one zero, their energies agreed within 0.13 meV per atom in nine of ten, but about one magnetic run in fifty ended in another state."}, "notes": ["A learned potential took the relaxation's first steps, and DFT finished it. No distortion of lower symmetry was looked for, except any that an order of spins or orbitals brings, so the crystal may be unstable against one.", "The values with spin–orbit coupling rest on a further run, with no atom moved and the spins started along c. All the others leave it out.", "The hull is built from a list of measured and predicted phases of these elements, in the same method. Most of those were relaxed by a learned potential and then loosely by DFT, which in a few left the potential's cell as it was.", "The energies of the metals with a U, and of O₂, F₂ and Cl₂, each have a shift that is fitted to measured formation enthalpies.", "A label such as Co1 counts that element's sites, in the structure's order.", "The formation energy is relative to Co's fitted energy, rhombohedral Sb, black P (measured enthalpies usually start from red P or else from white P, which lies higher) and O₂'s fitted energy.", "Its gap is called direct or indirect in the zone of the magnetic cell, which is twice as large as the crystal's primitive cell and folds its bands.", "In our tests on oxides, the gap in r²SCAN with a U missed measured ones by 0.5 eV on average, and was about as often too wide as too narrow.", "r²SCAN+U can choose the wrong magnetic order, or give one to a crystal that really has none."], "caution": "Some of these results are doubtful; see the notes after them.", "values": {"formation_energy_eV_per_atom": -1.985, "energy_above_hull_meV_per_atom": 78, "band_gap_eV": 0.96, "gap_is_direct": true, "least_direct_gap_eV": 0.96, "density_g_per_cm3": 4.09, "volume_Å3_per_atom": 11.48, "magnetic_order": "antiferromagnetic", "kind_of_order_is_decided_in_this_method": false, "net_moment_μB_per_formula_unit": 0.0, "formation_energy_with_spin_orbit_eV_per_atom": -1.983, "band_gap_with_spin_orbit_eV": 0.93, "dimensions_of_bonding": 3, "is_polar": true, "nearest_neighbours_Å": {"P–O": 1.46, "Co–O": 1.85, "Sb–O": 1.93}, "neighbours": {"Co1": "6 O (1 at 1.85, 1 at 1.98 and 4 at 2.08 Å) [CoO₆ octahedron, uneven bonds, angles 70 to 109°]", "Co2 and Co3": "6 O at 1.94 to 2.33 Å [CoO₆ octahedron, uneven bonds, angles 63 to 113°]", "Sb": "6 O at 1.93 to 2.08 Å [SbO₆ octahedron, angles 68 to 116°]", "P1, P2, P3 and P4": "4 O at 1.46 to 1.62 Å", "O1, O2, O3, O4 and O8": "1 P at 1.49 to 1.53 Å and 1 Co at 1.85 to 2.00 Å (P–O–Co 124 to 142°)", "O5 and O7": "1 P at 1.55 to 1.62 Å and 1 Sb at 1.93 to 1.95 Å (P–O–Sb 124 to 147°)", "O6": "1 P at 1.46 Å and 1 Co at 2.09 Å (P–O–Co 142°)", "O9 and O12": "1 P at 1.59 to 1.61 Å, 1 Sb at 2.00 to 2.08 Å and 1 Co at 2.10 to 2.33 Å", "O10 and O11": "1 P at 1.53 to 1.55 Å and 2 Co at 2.07 to 2.23 Å"}, "shortest_distances_of_other_pairs_Å": {"Co–Co": 3.74, "Co–Sb": 3.79}, "lowest_mixture_of_other_formulas": [{"formula": "Co2P2O7", "space_group": "P2_1/c", "share_of_atoms": 0.688, "formation_energy_eV_per_atom": -2.133, "structure_is_from": "the Materials Project"}, {"formula": "SbO(PO4)", "space_group": "C2/c", "share_of_atoms": 0.292, "formation_energy_eV_per_atom": -2.045, "structure_is_from": "the Materials Project"}, {"formula": "O2", "share_of_atoms": 0.021}], "energy_above_that_mixture_meV_per_atom": 78}, "structure": {"cell": {"a": 4.833, "b": 5.827, "c": 9.785, "beta": 89.81}, "sites": [["Co", "1a", 0, 0, 0], ["Co", "1a", 0.363, 0, 0.4857], ["Co", "1b", 0.5182, 0.5, 0.03], ["Sb", "1b", 0.8784, 0.5, 0.5523], ["P", "1a", 0.5626, 0, 0.171], ["P", "1a", 0.8409, 0, 0.6874], ["P", "1b", 0.0597, 0.5, 0.8595], ["P", "1b", 0.3063, 0.5, 0.3576], ["O", "1a", 0.1424, 0, 0.655], ["O", "1a", 0.2509, 0, 0.1418], ["O", "1a", 0.5991, 0, 0.325], ["O", "1a", 0.7644, 0, 0.835], ["O", "1b", 0.1434, 0.5, 0.699], ["O", "1b", 0.2812, 0.5, 0.2085], ["O", "1b", 0.6141, 0.5, 0.4016], ["O", "1b", 0.7493, 0.5, 0.8599], ["O", "2c", 0.1449, 0.3005, 0.4353], ["O", "2c", 0.1982, 0.2901, 0.9246], ["O", "2c", 0.7111, 0.2053, 0.1008], ["O", "2c", 0.6901, 0.2091, 0.6089]], "relaxed_in": "r²SCAN+U (U = 2.3 eV on Co)", "before_relaxation": {"source": "a calculated one from the Materials Project", "space_group": "Pm", "cell": {"a": 4.904, "b": 5.984, "c": 9.969, "beta": 90.16}, "sites": [["Co", "1a", 0, 0, 0], ["Co", "1a", 0.4233, 0, 0.4885], ["Co", "1b", 0.5182, 0.5, 0.0325], ["Sb", "1b", 0.929, 0.5, 0.5515], ["P", "1a", 0.5669, 0, 0.1649], ["P", "1a", 0.8964, 0, 0.6797], ["P", "1b", 0.065, 0.5, 0.8699], ["P", "1b", 0.3571, 0.5, 0.3625], ["O", "1a", 0.1982, 0, 0.6517], ["O", "1a", 0.2568, 0, 0.1387], ["O", "1a", 0.612, 0, 0.317], ["O", "1a", 0.8138, 0, 0.8255], ["O", "1b", 0.1583, 0.5, 0.7108], ["O", "1b", 0.3164, 0.5, 0.2147], ["O", "1b", 0.6697, 0.5, 0.3977], ["O", "1b", 0.757, 0.5, 0.8686], ["O", "2c", 0.2024, 0.3031, 0.4406], ["O", "2c", 0.2068, 0.2946, 0.9329], ["O", "2c", 0.7155, 0.2016, 0.0961], ["O", "2c", 0.743, 0.203, 0.6004]]}}, "notes_on_the_results": {"notes": ["Through their 6 O, Co1 and Co3 each share an edge with 1 P, and corners with 4 Co (Co–O–Co 127 to 128°) and 4 P. Through its 6 O, Co2 shares an edge with 1 P, and corners with 4 Sb and 4 P. Through its 6 O, Sb shares an edge with 1 P, and corners with 4 Co and 4 P. Through its 4 O, each P shares edges with 0 to 1 Co and 0 to 1 Sb, and corners with 2 to 4 Co and 0 to 2 Sb.", "No other structure of this formula was found to lie lower.", "Occupations of the d shells' natural orbitals, out of 1 for each spin, with U = 2.3 eV on Co: Co1, majority 1.00 × 3, 0.99 × 2 and minority 1.00, 0.32, 0.25, 0.15, 0.14; Co2, majority 1.00 × 4, 0.99 and minority 0.99 × 2, 0.13, 0.06, 0.04; Co3, majority 1.00 × 3, 0.99 × 2 and minority 0.99, 0.98, 0.11, 0.09, 0.03.", "The electrons with a U may settle in several states, and this is the lowest that a search found in this cell."]}, "run_times": {"relaxation_and_ground_state": ["The learned potential PET-OMat, first guess at the structure, which DFT may not use (24 atoms): 15 s on 4 vCPUs (AMD EPYC).", "r²SCAN+U single point, 4 runs (24 atoms): from 22 s (72 k-points, light settings) to 53 s (36 k-points, spin-polarised) on 4 vCPUs (AMD EPYC), summing to 2.8 min.", "r²SCAN+U single point, 33 runs (spin-polarised): from 15 s (48 atoms, 8 k-points, light settings) to 91 s (48 atoms, 64 k-points) on 16 vCPUs (AMD EPYC), summing to 18 min.", "r²SCAN+U search for the lowest filling of the orbitals (24 atoms, 12 k-points, spin-polarised, light settings): 7.7 min on 4 vCPUs (AMD EPYC).", "r²SCAN+U search for the lowest filling of the orbitals (48 atoms, 8 k-points, spin-polarised, light settings): 43 s on 16 vCPUs (AMD EPYC).", "r²SCAN+U relaxation (24 atoms, 72 k-points, spin-polarised, 8 steps): 65 s on 16 vCPUs (AMD EPYC).", "r²SCAN+U single point with band energies, 3 runs (48 atoms, spin-polarised): from 50 s (30 k-points, bands at 13 k-points) to 3.1 min (64 k-points, bands at 128 k-points) on 16 vCPUs (AMD EPYC), summing to 6.2 min.", "r²SCAN+U+SOC single point with band energies (48 atoms, 30 k-points, bands at 13 k-points): 3.3 min on 16 vCPUs (AMD EPYC).", "Together these used 8.5 vCPU-hours."]}}